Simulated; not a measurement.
{"formula": "SrNiPuO6", "space_group": "C2/c", "property": "relaxed structure and formation energy", "method": {"name": "r²SCAN+U (U = 2.4 eV on Ni)", "program": "dft", "known_error": "On oxides and halides with a U in our tests, it missed measured formation enthalpies by 0.03 eV per atom and volumes by 1% on average."}, "notes": ["A learned potential took the relaxation's first steps, and DFT finished it. No distortion of lower symmetry was looked for, except any that an order of spins or orbitals brings, so the crystal may be unstable against one.", "The values with spin–orbit coupling rest on a further run, with no atom moved and the spins started along c. All the others leave it out. With Pa to Cm we haven't tested the coupling's effect on the formation energy against measurement, and it can differ much between functionals and between programs.", "The hull is built from a list of measured and predicted phases of these elements, in the same method. Most of those were relaxed by a learned potential and then loosely by DFT, which in a few left the potential's cell as it was.", "The energies of the metals with a U, and of O₂, F₂ and Cl₂, each have a shift that is fitted to measured formation enthalpies.", "The density takes Pu's mass number as 244.", "A label such as O1 counts that element's sites, in the structure's order.", "Our list of phases has no other structure of this formula, so none was compared.", "A partly filled 5f shell has several states in r²SCAN, and a calculation can end in one that is up to 0.1 eV per atom above the lowest, with another gap and another ranking of the magnetic orders. An order of the 5f electrons can distort a crystal far more here than it really does: in our tests it strained a cubic one by 3.5%.", "The moments on plutonium are the spins alone, without the orbital moment, which opposes the spin and is usually as large or larger. The real moments on plutonium, and their order, may be quite different, or they may vanish.", "Plutonium has no stable isotope, so this crystal is radioactive.", "Its gap is called direct or indirect in the zone of the magnetic cell, which is 4 times as large as the crystal's primitive cell and folds its bands. r²SCAN puts the filled 5f levels of plutonium too high and the empty ones too low, so the real gap may be much wider than r²SCAN's, as it was by 1.5 to 2 eV in our tests of three dioxides.", "With spin–orbit coupling a gap in r²SCAN+U is usually too narrow, so it needn't be nearer the real one than the gap without.", "r²SCAN+U can choose the wrong magnetic order, or give one to a crystal that really has none."], "caution": "Some of these results are doubtful; see the notes after them.", "structure": {"cell": {"a": 5.314, "b": 8.786, "c": 10.967, "beta": 92.01}, "sites": [["Sr", "4a", 0, 0, 0], ["Ni", "4e", 0, 0.3233, 0.25], ["Pu", "4e", 0, 0.6591, 0.25], ["O", "8f", 0.1279, 0.484, 0.351], ["O", "8f", 0.1698, 0.193, 0.855], ["O", "8f", 0.173, 0.1761, 0.3454]], "relaxed_in": "r²SCAN+U (U = 2.4 eV on Ni)", "before_relaxation": {"source": "a calculated one from the Alexandria database", "space_group": "P-31c", "cell": {"a": 5.332, "c": 10.906}, "sites": [["Sr", "2b", 0, 0, 0], ["Ni", "2c", "1/3", "2/3", 0.25], ["Pu", "2d", "2/3", "1/3", 0.25], ["O", "12i", 0.0128, 0.3763, 0.6471]]}}, "values": {"formation_energy_eV_per_atom": -2.26, "energy_above_hull_meV_per_atom": 97, "band_gap_eV": 1.07, "gap_is_direct": false, "least_direct_gap_eV": 1.09, "density_g_per_cm3": 6.31, "volume_Å3_per_atom": 14.21, "magnetic_order": "antiferromagnetic", "kind_of_order_is_decided_in_this_method": true, "net_moment_μB_per_formula_unit": 0.0, "formation_energy_with_spin_orbit_eV_per_atom": -2.334, "band_gap_with_spin_orbit_eV": 0.93, "dimensions_of_bonding": 3, "is_polar": false, "nearest_neighbours_Å": {"Ni–O": 1.88, "Pu–O": 1.94, "Sr–O": 2.49}, "neighbours": {"Sr": "6 O (2 at 2.49, 2 at 2.51 and 2 at 2.52 Å) [SrO₆ octahedron, angles 81 to 99°]", "Ni": "6 O (2 at 1.88, 2 at 1.91 and 2 at 2.14 Å) [NiO₆ octahedron, uneven bonds, angles 82 to 95°]", "Pu": "6 O (2 at 1.94, 2 at 2.00 and 2 at 2.06 Å) [PuO₆ octahedron, angles 79 to 96°]", "O1": "1 Ni at 1.91 Å, 1 Pu at 2.00 Å and 1 Sr at 2.52 Å", "O2": "1 Pu at 1.94 Å, 1 Ni at 2.14 Å and 1 Sr at 2.51 Å", "O3": "1 Ni at 1.88 Å, 1 Pu at 2.06 Å and 1 Sr at 2.49 Å"}, "shortest_distances_of_other_pairs_Å": {"Ni–Pu": 2.95, "Sr–Ni": 3.95}, "lowest_mixture_of_other_formulas": [{"formula": "SrPuO4", "space_group": "Pbcm", "share_of_atoms": 0.667, "formation_energy_eV_per_atom": -3.118, "structure_is_by_analogy": true}, {"formula": "Ni7O8", "space_group": "Fm-3m", "share_of_atoms": 0.238, "formation_energy_eV_per_atom": -1.166, "structure_is_from": "our own calculations"}, {"formula": "O2", "share_of_atoms": 0.095}], "energy_above_that_mixture_meV_per_atom": 97}, "notes_on_the_results": {"notes": ["The crystal's relaxation began in space group P-31c with 18 atoms in the primitive cell, and didn't keep that symmetry.", "Through its 6 O, Sr shares corners with 6 Ni and 6 Pu. Through its 6 O, Ni shares edges with 3 Pu, and corners with 6 Sr. Through its 6 O, Pu shares edges with 3 Ni, and corners with 6 Sr.", "The formation energy is relative to fcc Sr (ferromagnetic in r²SCAN, unlike the real metal; the moments lower that metal by about 8 meV per Sr atom), Ni's fitted energy, distorted δ-Pu (not its usual form, antiferromagnetic in r²SCAN, unlike the real metal) and O₂'s fitted energy.", "Against the structure on which the magnetic orders were first compared, the lowest one's relaxation strains the crystal by up to 3.4% and shifts atoms by up to 0.14 Å.", "Occupations of the d shells' natural orbitals, out of 1 for each spin, with U = 2.4 eV on Ni: Ni, majority 1.00, 0.99 × 2, 0.98, 0.61 and minority 0.99 × 3, 0.37, 0.23.", "The electrons with a U may settle in several states, and this is the lowest that a search found in this cell. The orbitals with a U have less symmetry than the starting structure, and the atoms were free to follow.", "Its band edges weren't searched for again with spin–orbit coupling, so its gap with that may be too wide."]}, "run_times": {"relaxation_and_ground_state": ["The learned potential PET-OMat, first guess at the structure, which DFT may not use (18 atoms): 13 s on 4 vCPUs (AMD EPYC).", "r²SCAN+U single point, 13 runs (18 atoms): from 27 s (75 k-points, light settings) to 4.0 min (48 k-points, spin-polarised) on 4 vCPUs (Intel Xeon), summing to 20 min.", "r²SCAN+U single point, 95 runs (spin-polarised): from 8 s (18 atoms, 80 k-points, light settings) to 6.2 min (72 atoms, 36 k-points, light settings) on 16 vCPUs, summing to 1.8 h.", "r²SCAN+U single point, 3 runs (spin-polarised, light settings): from 4.5 min (72 atoms, 36 k-points) to 7.6 min (36 atoms, 96 k-points) on 32 vCPUs, summing to 18 min.", "r²SCAN+U search for the lowest filling of the orbitals, 3 runs (18 atoms, 12 k-points, spin-polarised, light settings): 38 s to 2.1 min each on 4 vCPUs (Intel Xeon), summing to 3.7 min.", "r²SCAN+U search for the lowest filling of the orbitals (72 atoms, 4 k-points, spin-polarised, light settings): 42 s on 16 vCPUs (Intel Xeon).", "r²SCAN+U relaxation, 13 runs (spin-polarised): from 43 s (18 atoms, 75 k-points, 5 steps) to 69 min (72 atoms, 48 k-points, 4 steps) on 16 vCPUs, summing to 3.5 h.", "r²SCAN+U single point with band energies, 3 runs (72 atoms, spin-polarised): from 2.4 min (8 k-points, bands at 13 k-points) to 17 min (48 k-points, bands at 56 k-points) on 16 vCPUs, summing to 23 min.", "r²SCAN+U+SOC single point with band energies (72 atoms, 8 k-points, bands at 13 k-points): 29 min on 32 vCPUs (Intel Xeon).", "Together these used 117 vCPU-hours."]}}